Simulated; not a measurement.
{"formula": "Sr2Pd3Zn4Ga", "space_group": "P-4m2", "property": "relaxed structure and formation energy", "method": {"name": "r²SCAN", "program": "dft", "known_error": "On alloys and other crystals with few anions or none in our tests, it missed measured formation enthalpies by 0.05 eV per atom and volumes by 1.5% on average. Its competing phases and elements may have used any of our builds. Put on one zero, their energies agreed within 0.13 meV per atom in nine of ten, but about one magnetic run in fifty ended in another state."}, "notes": ["A learned potential took the relaxation's first steps, and DFT finished it. No distortion of lower symmetry was looked for, except any that an order of spins or orbitals brings, so the crystal may be unstable against one.", "The hull is built from a list of measured and predicted phases of these elements, in the same method. Most of those were relaxed by a learned potential and then loosely by DFT, which in a few left the potential's cell as it was.", "In our tests the cohesive energies of 22 transition metals missed by 0.4 eV per atom on average, and a compound carries its elements' errors in proportion.", "The states at the Fermi level are averaged over about 0.1 eV.", "A label such as Pd1 counts that element's sites, in the structure's order.", "Our list of phases has no other structure of this formula, so none was compared."], "structure": {"cell": {"a": 4.366, "c": 10.434}, "sites": [["Sr", "2g", 0, 0.5, 0.2483], ["Pd", "1a", 0, 0, 0], ["Pd", "2g", 0, 0.5, 0.6255], ["Zn", "1c", 0.5, 0.5, 0.5], ["Zn", "1d", 0, 0, 0.5], ["Zn", "2g", 0, 0.5, 0.8705], ["Ga", "1b", 0.5, 0.5, 0]], "relaxed_in": "r²SCAN", "before_relaxation": {"source": "a calculated one from the Alexandria database", "space_group": "P-4m2", "cell": {"a": 4.361, "c": 10.782}, "sites": [["Sr", "2g", 0, 0.5, 0.2503], ["Pd", "1a", 0, 0, 0], ["Pd", "2g", 0, 0.5, 0.6291], ["Zn", "1c", 0.5, 0.5, 0.5], ["Zn", "1d", 0, 0, 0.5], ["Zn", "2g", 0, 0.5, 0.8679], ["Ga", "1b", 0.5, 0.5, 0]]}}, "values": {"formation_energy_eV_per_atom": -0.521, "energy_above_hull_meV_per_atom": 60, "cohesive_energy_eV_per_atom": 2.98, "band_gap_eV": 0.0, "states_at_fermi_level_per_eV_per_atom": 0.44, "unenhanced_sommerfeld_coefficient_mJ_per_K2_per_mol_of_atoms": 1.03, "density_g_per_cm3": 6.9, "volume_Å3_per_atom": 19.89, "magnetic_order": "none", "dimensions_of_bonding": 3, "is_polar": false, "nearest_neighbours_Å": {"Pd–Zn": 2.55, "Zn–Ga": 2.57, "Sr–Zn": 3.33}, "neighbours": {"Sr": "8 Zn (4 at 3.33 and 4 at 3.41 Å), 6 Pd (4 at 3.36 and 2 at 3.39 Å) and 2 Ga at 3.39 Å", "Pd1": "4 Zn at 2.57 Å, 4 Ga at 3.09 Å and 4 Sr at 3.39 Å [distorted cuboctahedron]", "Pd2": "5 Zn (4 at 2.55 and 1 at 2.56 Å) and 4 Sr at 3.36 Å", "Zn1 and Zn2": "4 Pd at 2.55 Å, 4 Zn at 3.09 Å and 4 Sr at 3.41 Å", "Zn3": "3 Pd (1 at 2.56 and 2 at 2.57 Å), 2 Ga at 2.57 Å and 4 Sr at 3.33 Å", "Ga": "4 Zn at 2.57 Å, 4 Pd at 3.09 Å and 4 Sr at 3.39 Å [distorted cuboctahedron]"}, "lowest_mixture_of_other_formulas": [{"formula": "SrPd2Zn3", "space_group": "P6/mmm", "share_of_atoms": 0.8, "formation_energy_eV_per_atom": -0.561, "structure_is_by_analogy": true}, {"formula": "SrGa2", "space_group": "P6/mmm", "share_of_atoms": 0.1, "formation_energy_eV_per_atom": -0.602, "structure_is_from": "the Materials Project"}, {"formula": "SrPdGa", "space_group": "P2_1/c", "share_of_atoms": 0.1, "formation_energy_eV_per_atom": -0.72, "structure_is_by_analogy": true}], "energy_above_that_mixture_meV_per_atom": 60}, "notes_on_the_results": {"notes": ["The formation energy is relative to fcc Sr (ferromagnetic in r²SCAN, unlike the real metal; the moments lower that metal by about 8 meV per Sr atom), fcc Pd (ferromagnetic in r²SCAN, unlike the real metal; the moments lower that metal by about 10 meV per Pd atom), hcp Zn and α-Ga.", "No lower state came from starting with parallel or opposed spins."]}, "run_times": {"relaxation_and_ground_state": ["The learned potential PET-MAD, first guess at the structure, which DFT may not use (10 atoms): 13 s on 4 vCPUs (AMD EPYC).", "r²SCAN single point, 9 runs (10 atoms): from 9 s (192 k-points, light settings) to 38 s (432 k-points) on 4 vCPUs (AMD EPYC), summing to 3.5 min.", "r²SCAN single point, 3 runs (20 atoms, spin-polarised, light settings): from 14 s (98 k-points) to 21 s (96 k-points) on 16 vCPUs (AMD EPYC), summing to 49 s.", "r²SCAN relaxation (10 atoms, 196 k-points, 6 steps): 13 s on 16 vCPUs (AMD EPYC).", "r²SCAN single point with band energies (10 atoms, 256 k-points, bands at 115 k-points): 16 s on 16 vCPUs (AMD EPYC).", "Together these used 36 vCPU-minutes."]}}